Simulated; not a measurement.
{"formula": "Fe2Pd8Au", "space_group": "C2/m", "property": "magnetic moments under pressure", "method": {"name": "r²SCAN, from cells of slightly less and more volume with the shape and atoms relaxed, at 0 K", "program": "dft", "known_error": "In our tests of r²SCAN on three strongly magnetic metals, the net moment's fall with pressure was within 12% of the measured one in two of them, but three times too small in YFe₂, and in 29 crystals whose d ln m/d ln V was 1 or more, another meta-GGA found no magnetic order in half, and typically differed by a factor of two in the rest."}, "notes": ["The values leave out spin–orbit coupling.", "The remaining notes are on the crystal's structure and ground state.", "r²SCAN puts the magnetic metals Cr, Fe and Co too low in energy beside many of their compounds, so one that has been made can seem unstable, most of all where that element is among its competing phases.", "r²SCAN can give a metal moments that are too large, or that the real one lacks, and can choose the wrong order."], "structure": {"cell": {"a": 13.877, "b": 3.94, "c": 6.237, "beta": 107.1}, "sites": [["Fe", "4i", 0.276, 0, 0.3476], ["Pd", "4i", 0.1012, 0, 0.4657], ["Pd", "4i", 0.1823, 0, 0.9164], ["Pd", "4i", 0.3521, 0, 0.7901], ["Pd", "4i", 0.4532, 0, 0.2746], ["Au", "2a", 0, 0, 0]], "relaxed_in": "r²SCAN", "starting_structure": "a calculated one from the Alexandria database"}, "values": {"log_moment_slope_with_log_volume": 0.1, "hydrostatic_bulk_modulus_GPa": 175}, "ground_state": {"method": "r²SCAN", "program": "dft", "energy_above_hull_meV_per_atom": 7, "magnetic_order": "ferromagnetic"}, "notes_on_the_results": {"notes": ["With 2% less and more volume (steps of 0.02 in ln V), and the shape and atoms relaxed, in the same magnetic order, the pressure changes by +3.69 and −3.31 GPa, which is a bulk modulus of 175 GPa. Each 1% of volume changes a by 0.32%, b by 0.36% and c by 0.34%, and the angles too.", "The integral of the spin density's size, which is 0.91 μB per atom, changes by −0.21% when squeezed and by +0.19% when stretched, so d ln m/d ln V is 0.10. The net moment changes by −0.015 and +0.015 μB per formula unit."]}, "run_times": {"this_property": ["r²SCAN relaxation in a fixed cell, 9 runs (11 atoms, 600 k-points, spin-polarised): from 49 s (1 step) to 1.9 min (3 steps) on 16 vCPUs (Intel Xeon), summing to 12 min."]}}